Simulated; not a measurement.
{"formula": "Rb2ZnSnBr6", "space_group": "R-3", "property": "spin–orbit splittings at the band edges", "method": {"name": "r²SCAN with spin–orbit coupling", "program": "dft", "known_error": "In our tests on 11 semiconductors with no atom heavier than tellurium, r²SCAN's split-off energies were typically 5% under the measured ones (in Carrier and Wei, arXiv:cond-mat/0403409), while its gaps are usually too narrow, and its spin splittings have had only one test against measurement (Sakano et al., arXiv:1205.3005)."}, "notes": ["The bands, and so the gap, were made self-consistent with spin–orbit coupling, with no atom moved.", "The crystal has an inversion, which with time reversal keeps every level twofold, so no band's spins are split.", "Coordinates of k are in the reciprocal axes of the conventional cell.", "The remaining notes are on the crystal's structure and ground state.", "The gap of a halide in r²SCAN+rVV10 is typically 25 to 35% too narrow, by our tests."], "structure": {"cell": {"a": 7.789, "c": 18.449}, "sites": [["Rb", "6c", 0, 0, 0.248], ["Zn", "3a", 0, 0, 0], ["Sn", "3b", 0, 0, 0.5], ["Br", "18f", 0.0216, 0.4532, 0.747]], "relaxed_in": "r²SCAN+rVV10", "starting_structure": "a calculated one from the Alexandria database"}, "values": {"r²SCAN_gap_without_the_coupling_eV": 1.68, "r²SCAN_gap_with_the_coupling_eV": 1.65, "valence_top_at": "zone-boundary point k = (0, 0.5, 1)", "conduction_bottom_at": "zone-boundary point k = (0.5, 0, 0.5)", "valence_spin_splitting_meV": 0, "valence_spin_splitting_coefficient_α_eV_Å": 0, "conduction_spin_splitting_meV": 0, "conduction_spin_splitting_coefficient_α_eV_Å": 0}, "ground_state": {"method": "r²SCAN+rVV10", "program": "dft", "energy_above_hull_meV_per_atom": 61, "magnetic_order": "none"}, "notes_on_the_results": {"notes": ["Without the coupling, neither edge is a threefold level that lies clear of the other bands, so no split-off energy is given.", "The remaining notes are on the crystal's structure and ground state.", "The crystal's relaxation began in space group R3 with 10 atoms in the primitive cell, and ended within 0.03 Å of the higher symmetry of space group R-3."]}, "run_times": {"this_property": ["r²SCAN single point, 2 runs (10 atoms): 13 s (3×3×3 k-mesh) and 24 s (5×5×5 k-mesh) on 4 vCPUs (Intel Xeon).", "r²SCAN single point with band energies, 2 runs (10 atoms, 3×3×3 k-mesh): 22 s (bands at 48 k-points) and 23 s (bands at 45 k-points) on 4 vCPUs (Intel Xeon).", "r²SCAN+SOC single point with band energies (10 atoms, 3×3×3 k-mesh, with a search for the band edges over many further k-points): 15 s on 16 vCPUs (Intel Xeon).", "Together these used 9.5 vCPU-minutes."]}}